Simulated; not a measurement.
{"formula": "Re2O7", "space_group": "P2_12_12_1", "property": "relaxed structure and ground state", "method": {"name": "PBEsol", "program": "dft", "in_general": "The crystal is relaxed with density functional theory in a plane-wave PAW code, using PBEsol, a GGA functional, with spin. DFT starts from a learned potential's guess (PET-MAD or PET-OMat) where that lies near the starting structure, and from the starting structure too where the guess goes far. A few collinear magnetic orders are tried wherever a moment survives, and the relaxation keeps the starting symmetry unless such an order lowers it. All this is at 0 K, for perfectly ordered crystals, without zero-point energy, spin–orbit coupling, a Hubbard U or long-range dispersion forces."}, "structure": {"cell": {"a": 5.457, "b": 12.645, "c": 15.836}, "sites": [["Re", "4a", 0.065, 0.2359, 0.1406], ["Re", "4a", 0.0639, 0.4692, 0.8612], ["Re", "4a", 0.1708, 0.0248, 0.8583], ["Re", "4a", 0.1745, 0.7895, 0.1401], ["O", "4a", 0.0088, 0.2621, 0.2702], ["O", "4a", 0.0103, 0.4973, 0.732], ["O", "4a", 0.0152, 0.2118, 0.0367], ["O", "4a", 0.0091, 0.4422, 0.9646], ["O", "4a", 0.0299, 0.7546, 0.0495], ["O", "4a", 0.0235, 0.9912, 0.9488], ["O", "4a", 0.0682, 0.285, 0.6483], ["O", "4a", 0.0735, 0.0509, 0.3515], ["O", "4a", 0.2272, 0.0763, 0.6375], ["O", "4a", 0.2275, 0.8416, 0.3596], ["O", "4a", 0.2394, 0.4261, 0.3662], ["O", "4a", 0.235, 0.6348, 0.3332], ["O", "4a", 0.2355, 0.8692, 0.6678], ["O", "4a", 0.2624, 0.3405, 0.1382]], "relaxed_in": "PBEsol", "starting_structure": "a measured one from the Crystallography Open Database", "before_relaxation": {"space_group": "P2_12_12_1", "cell": {"a": 5.448, "b": 12.508, "c": 15.196}, "sites": [["Re", "4a", 0.0629, 0.2326, 0.1363], ["Re", "4a", 0.0656, 0.4749, 0.8697], ["Re", "4a", 0.1745, 0.0262, 0.8573], ["Re", "4a", 0.192, 0.7803, 0.1365], ["O", "4a", 0.011, 0.2522, 0.2725], ["O", "4a", 0.013, 0.5006, 0.7349], ["O", "4a", 0.017, 0.2157, 0.0273], ["O", "4a", 0.019, 0.4482, 0.9747], ["O", "4a", 0.033, 0.7372, 0.0437], ["O", "4a", 0.037, 0.9853, 0.9504], ["O", "4a", 0.042, 0.2904, 0.65], ["O", "4a", 0.079, 0.052, 0.3421], ["O", "4a", 0.217, 0.0837, 0.6313], ["O", "4a", 0.231, 0.8386, 0.3622], ["O", "4a", 0.234, 0.4191, 0.3822], ["O", "4a", 0.238, 0.6261, 0.3375], ["O", "4a", 0.245, 0.8753, 0.6628], ["O", "4a", 0.25, 0.3394, 0.1359]]}}, "values": {"volume_Å3_per_atom": 15.18, "density_g_per_cm3": 5.89, "formation_energy_eV_per_atom": -1.556, "band_gap_eV": 2.78, "least_direct_gap_eV": 2.8, "magnetic_order": "none"}, "measured": ["Measured at an unlisted temperature: a = 5.448 Å, b = 12.508 Å and c = 15.196 Å (Krebs et al., Inorganic Chemistry 8, 436, 1969; COD 4343785). The relaxed volume is 5.5% larger. In the measured cell, the relaxed fractional coordinates put every atom within 0.26 Å of its measured place."], "notes_on_the_results": {"notes": ["Relaxed Re₂O₇: space group P2_12_12_1, 72 atoms in the primitive cell, 15.18 Å³ per atom, 5.89 g/cm³", "Neighbours: Re1 and Re2 have 6 O (3 at 1.70 to 1.77 and 3 at 2.08 to 2.12 Å) [ReO₆ octahedron, uneven bonds, angles 77 to 103°]. Re3 and Re4 have 4 O at 1.70 to 1.78 Å [ReO₄ tetrahedron]. O1, O2, O9, O10, O12 and O13 have 2 Re (1 at 1.77 to 1.78 and 1 at 2.08 to 2.12 Å) (148 to 154° apart). O3, O4, O5, O6, O7, O8, O11 and O14 have 1 Re at 1.70 to 1.71 Å. The shortest Re–Re distance is 3.71 Å.", "The strongest bonds, judged by their lengths, form layers, and the shortest contact between those is O–O at 3.10 Å.", "Formation energy: −1.556 eV per atom, from hcp Re (space group P6_3/mmc) and O₂ molecules.", "Magnetism: no moments survive from a start with parallel spins.", "Band gap (PBEsol): 2.78 eV, indirect, from Γ to the zone-boundary point k = (0, 0.5, 0). At their nearest, the two edges' k-points lie 0.25 Å⁻¹ apart. The least direct gap is 2.80 eV, at Γ. Here k is in the reciprocal axes of the conventional cell."]}, "run_times": {"this_calculation": ["The learned potential PET-MAD, first guess at the structure, which DFT may not use (72 atoms): 17 s on 4 vCPUs (Intel Xeon).", "PBEsol single point (72 atoms, 12 k-points, spin-polarised): 30 s on 16 vCPUs (AMD EPYC).", "PBEsol relaxation, 2 runs (72 atoms): 43 s (40 k-points, 2 steps) and 70 s (12 k-points, 12 steps) on 16 vCPUs (AMD EPYC).", "PBEsol single point with band energies, 2 runs (72 atoms, 12 k-points): 30 s (bands at 15 k-points) and 80 s (bands at 39 k-points) on 16 vCPUs (AMD EPYC).", "Together these used 69 vCPU-minutes."]}}